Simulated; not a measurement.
{"material": "amorphous Zr₄₇Cu₃₀Ni₂₃", "family": "amorphous metals", "design": {"base": "Zr", "second": "Cu", "second_percent": 30, "third": "Ni", "third_percent": 23, "fourth": null, "fourth_percent": 0}, "nominal_atomic_percent": {"Cu": 30.0, "Ni": 23.0, "Zr": 47.0}, "method": "The learned potential PET-MAD-S 1.6 cooled 6 melts of about 100 atoms (starting temperature 1700 to 2000 K) at 13 to 16 K/ps, with its pressure corrected to DFT's, to 45% of their starting temperature, and then to 300 K in a few ps. r²SCAN then relaxed each glass's atoms and volume at 0 K. So fast a quench leaves more disorder than a real glass has, and the composition may really crystallise or unmix. VASP then calculated the cells in r²SCAN at one k-point, without spin. A cell counts as relaxed if no force is over 0.15 eV/Å. A learned potential proposes how the ions follow a strain, and directions in which it slides are pinned. That can leave one cell's modulus a fifth too high. The moduli are Voigt's averages, an upper bound. Neighbours are counted within the mean of their solid-angle shells, and their means are over the atoms. The mean bond length averages each kind of bond's median. In the list of neighbours alone, the pairs of Zr with any metal are instead counted up to the first minimum in each pair's radial distribution function, pooled over our metallic glasses: 3.82 Å for Cu–Zr, 3.74 Å for Ni–Zr and 4.18 Å for Zr–Zr. Those minima are broad, and cutoffs that were 0.1 Å shorter would lower the count around Zr by 2%. The longest of those pairs needn't touch. The solid-angle shells leave out a large atom's furthest neighbours, so the mean coordination number is under this list's average of 13.2, and the mean bond length is shorter than it would be over this list's pairs. Counts up to those minima weren't in the check against measurements. The formation energy is from the elements' crystals and molecules, whose runs had their own cutoff and k-meshes, with no correction.", "check_against_measurements": {"summary": "Against measurements on amorphous metals, this method's mean error, and its root-mean-square error in a change, were: density 3% high and 9% (31 cases); Young's modulus 9% low and 17% (58 cases, and 2 with no value). Over amorphous materials of all sorts, they were 1% high and 2% for 50 bond lengths, and 1% high and 13% for 53 coordination numbers. No formation energy or thermal conductivity was compared. Magnetisations were compared almost only for alloys rich in Fe, Co and Ni. The spins start parallel, so a dilute alloy can keep a moment here and really be no ferromagnet, as Co₄₅Y₅₅ did, with 0.12 T.", "properties": {"density": {"bar": "missed, with an error in a change of 9%, against a bar of 5.5% and 80% for predicting no change", "least_change_taken_as_resolved": "10%"}, "Young's modulus": {"bar": "missed, with an error in a change of 17% (20% among films), against a bar of 11% and 81% for predicting no change", "least_change_taken_as_resolved": "22%"}}}, "density_g_per_cm3": {"mean": 7.511, "standard_error": 0.005, "cells": 6}, "youngs_modulus_gpa": null, "mean_coordination": {"mean": 11.997, "standard_error": 0.043, "cells": 6}, "mean_bond_length_angstrom": {"mean": 2.867, "standard_error": 0.006, "cells": 6}, "formation_energy_ev_per_atom": {"mean": -0.172, "standard_error": 0.002, "cells": 6}, "reuss_lower_bound_on_youngs_modulus_gpa": null, "neighbours": {"Cu": {"Cu": {"number": 2.678, "median_distance_angstrom": 2.555}, "Ni": {"number": 1.75, "median_distance_angstrom": 2.599}, "Zr": {"number": 6.75, "median_distance_angstrom": 2.83}}, "Ni": {"Cu": {"number": 2.283, "median_distance_angstrom": 2.599}, "Ni": {"number": 1.42, "median_distance_angstrom": 2.658}, "Zr": {"number": 6.957, "median_distance_angstrom": 2.734}}, "Zr": {"Cu": {"number": 4.309, "median_distance_angstrom": 2.83}, "Ni": {"number": 3.404, "median_distance_angstrom": 2.734}, "Zr": {"number": 8.128, "median_distance_angstrom": 3.36}}}, "notes_on_the_results": {"why_null": "Values of youngs_modulus_gpa and reuss_lower_bound_on_youngs_modulus_gpa that aren't known to be sound are left out.", "remarks": ["Cell 3 gave no elastic constants. The learned potential, which proposes the ions' moves, kept sliding into other minima."]}, "run_times": ["melt and quench on the learned potential PET-MAD-S 1.6 (with VASP's single points, to correct its pressure), 6 runs (100 atoms): 5,014 to 6,824 s each on 4 vCPUs (AMD EPYC).", "r²SCAN relaxation in VASP, 6 runs (100 atoms): 1,378 to 6,008 s each on 16 vCPUs (AMD EPYC, Intel Xeon).", "r²SCAN elastic constants in VASP, 5 runs (100 atoms): 1,930 to 3,382 s each on 16 vCPUs (AMD EPYC, Intel Xeon).", "r²SCAN elastic constants in VASP, with no result: 652 s on 16 vCPUs (Intel Xeon)."]}